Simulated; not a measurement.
{"formula": "Na3MoF6", "space_group": "P2_1/c", "property": "a calculation that gave no result", "of": {"calculation": "magnetocrystalline anisotropy", "settings": {"functional": "r2SCAN", "self-consistent": false}}, "method": {"name": "magnetocrystalline anisotropy, for the crystal as relaxed in r²SCAN+U (U = 2.7 eV on Mo)", "program": "dft"}, "notes": ["The remaining notes are on the crystal's structure and ground state.", "The gap in r²SCAN+U may be too narrow, but a U on Mo or W can also open a gap in a crystal that is really a metal.", "r²SCAN+U can choose the wrong magnetic order, or give one to a crystal that really has none."], "caution": "The crystal's structure or ground state is in some doubt; see the notes after the results.", "structure": {"cell": {"a": 5.575, "b": 5.822, "c": 9.706, "beta": 123.6}, "sites": [["Na", "2a", 0, 0, 0], ["Na", "4e", 0.2198, 0.061, 0.7396], ["Mo", "2d", 0.5, 0, 0.5], ["F", "4e", 0.1386, 0.1807, 0.4422], ["F", "4e", 0.2421, 0.7101, 0.4181], ["F", "4e", 0.3978, 0.0721, 0.2645]], "relaxed_in": "r²SCAN+U (U = 2.7 eV on Mo)", "starting_structure": "a calculated one from the Alexandria database"}, "ground_state": {"method": "r²SCAN+U", "program": "dft", "energy_above_hull_meV_per_atom": 0, "magnetic_order": "ferromagnetic", "kind_of_order_is_decided_in_this_method": false}, "notes_on_the_results": {"notes": ["The anisotropy is not settled, since second variation couldn't be solved, and self-consistent runs alone aren't made for an order of so low a symmetry. The finest k-mesh has 36 points, with a smearing of 0.05 eV.", "The remaining notes are on the crystal's structure and ground state.", "Learned potentials relaxed some other structures of this formula and put them higher, and DFT didn't calculate them, so one may still be lower.", "The magnetic order is undecided, since the lowest states are too close to rank with confidence.", "The gap depends on the order: in r²SCAN+U and on the same k-points, another state, with opposed spins and no net moment, has a gap that is 0.15 eV wider."]}, "run_times": {"this_calculation": ["r²SCAN single point with force-theorem magnetic anisotropy, stopped by an error (20 atoms, 36 k-points, spin-polarised): 25 s on 16 vCPUs (Intel Xeon).", "r²SCAN single point (20 atoms, 36 k-points, spin-polarised): 40 s on 4 vCPUs (Intel Xeon).", "pymatgen, Ewald sums of magnetic dipoles: 1 s on 4 vCPUs (AMD EPYC).", "Together these used 9.4 vCPU-minutes."]}}